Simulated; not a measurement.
{"formula": "AlCrF6", "space_group": "R-3", "property": "lattice thermal conductivity", "of": {"temperature_K": 600}, "method": {"name": "the phonons' Boltzmann equation with three-phonon, four-phonon and isotope scattering but none by spins, and wave-like tunnelling between branches, on forces from r²SCAN+U", "program": "The DFT code, phono3py 4.13 and FourPhonon 1.3, with our own scripts for the force constants", "known_error": "In our test of r²SCAN near 300 K on 44 crystals that are bonded in three dimensions, it lay typically 13% above single crystals' measured values and 50% above polycrystals', and one in ten was off by a factor of 2. None of those was a metal or a magnet, or held hydrogen."}, "notes": ["The crystal is taken as perfectly ordered, and any mixing of its elements on one kind of site, as in a solid solution, would usually lower the conductivity, and greatly if their masses differ widely.", "The conductivity is a mean over directions, for the perfect lattice as it is at 0 K, whether or not that survives to this temperature.", "The force constants were fitted to the forces in 170 randomly displaced supercells, with Born charges found by perturbation theory with PBEsol+U, on the crystal as relaxed in that, with a U of 2.8 eV on Cr.", "The forces are those of the ferromagnetic state that was calculated, at 0 K. Heat that the spins carry is left out, and so is their scattering of phonons. That scattering would lower the lattice's part, above all where the spins are disordered. In our test at 300 K, MnF₂, MnO and MnTe, and NiO and Fe₂O₃ with a U, came out at 0.7 to 1.4 times their measured conductivities, but Cr₂O₃ at 3.4 times.", "The strongest bonds set the cubic forces' share, which says little of a loosely held atom.", "The carriers' medians are weighted by the heat that each mode carries, and that of the free path needn't be the product of the other two. These medians follow whichever modes still carry the heat, so more scattering can raise them.", "Branches are counted from the lowest at each wavevector.", "The phonons' mesh has 1,089 wavevectors, and a listed mode's share of the heat is that of all its equivalent wavevectors together. The modes nearest Γ also stand for the longer waves that the mesh misses, so their shares, and those of the lowest frequencies, depend on the mesh.", "Tunnelling between branches is in the conductivity, and is left out of the shares of the heat and of the medians.", "The heat capacity and the diffusivity too are the vibrations' alone.", "Wavevectors q are in the reciprocal axes of the conventional cell.", "The remaining notes are on the crystal's structure and ground state.", "In our tests on five chlorides and bromides, the gap in r²SCAN with a U was up to 1.5 eV too narrow. We have tested no fluoride, whose gap may be several eV too narrow.", "r²SCAN+U can choose the wrong magnetic order, or give one to a crystal that really has none."], "caution": "The crystal's structure or ground state is in some doubt; see the notes after the results.", "structure": {"cell": {"a": 4.907, "c": 12.886}, "sites": [["Al", "3a", 0, 0, 0], ["Cr", "3b", 0, 0, 0.5], ["F", "18f", 0.0106, 0.3953, 0.7475]], "relaxed_in": "r²SCAN+U (U = 1 eV on Cr)", "starting_structure": "a calculated one from the Alexandria database"}, "values": {"conductivity_W_per_m_K": 7.5, "conductivity_by_axis_W_per_m_K": {"a": 6.4, "b": 6.4, "c": 9.5}, "isotopically_pure_conductivity_W_per_m_K": 7.5, "conductivity_in_100_nm_grains_W_per_m_K": 6.3, "conductivity_by_axis_within_one_100_nm_grain_W_per_m_K": {"a": 5.5, "b": 5.5, "c": 7.8}, "frequency_below_which_heat_is_carried_in_100_nm_grains_cm-1": {"50%": 116, "90%": 446}, "percent_of_heat_by_the_lowest_three_branches_in_100_nm_grains": 66, "lattice_thermal_diffusivity_mm2_per_s": 2.2, "isochoric_heat_capacity_MJ_per_m3_K": 3.43, "heat_carriers": {"median_free_path_nm": 12, "median_speed_km_per_s": 3.6, "median_lifetime_ps": 2.7, "percent_of_heat_capacity_that_carries_half_the_heat": 2.4}, "frequency_below_which_heat_is_carried_cm-1": {"50%": 104, "90%": 364}, "percent_of_heat_by_frequency_cm-1": {"0 to 50": 17, "50 to 100": 30, "100 to 150": 22, "150 to 200": 7, "200 to 250": 6, "250 to 300": 4, "300 to 350": 3, "350 to 400": 1, "400 to 450": 1, "450 to 500": 4, "over 500": 4}, "percent_of_heat_by_branch": {"1": 32, "2": 26, "3": 14, "4": 2, "5": 3, "6": 2, "7 to 24": 22}, "modes_that_carry_the_most_heat": [{"branch": 2, "at": "q = (1/11, 0, 0)", "equivalent_wavevectors": 6, "frequency_cm-1": 31, "speed_km_per_s": 5.4, "lifetime_ps": 22, "percent_of_heat": 3.8}, {"branch": 1, "at": "q = (1/11, 0, 0)", "equivalent_wavevectors": 6, "frequency_cm-1": 27, "speed_km_per_s": 5.0, "lifetime_ps": 21, "percent_of_heat": 3.2}, {"branch": 2, "at": "q = (0, 1/11, 1/3)", "equivalent_wavevectors": 6, "frequency_cm-1": 42, "speed_km_per_s": 4.8, "lifetime_ps": 18, "percent_of_heat": 2.6}, {"branch": 3, "at": "q = (1/11, 0, 0)", "equivalent_wavevectors": 6, "frequency_cm-1": 42, "speed_km_per_s": 6.8, "lifetime_ps": 7.9, "percent_of_heat": 2.2}, {"branch": 3, "at": "q = (0, 0, 1/3)", "equivalent_wavevectors": 2, "frequency_cm-1": 57, "speed_km_per_s": 6.4, "lifetime_ps": 15, "percent_of_heat": 1.8}, {"branch": 1, "at": "q = (1/11, 0, 1/3)", "equivalent_wavevectors": 6, "frequency_cm-1": 34, "speed_km_per_s": 3.1, "lifetime_ps": 21, "percent_of_heat": 1.3}, {"branch": 1, "at": "q = (0, 1/11, 1/3)", "equivalent_wavevectors": 6, "frequency_cm-1": 37, "speed_km_per_s": 3.6, "lifetime_ps": 15, "percent_of_heat": 1.3}, {"branch": 3, "at": "q = (1/11, 0, 1/3)", "equivalent_wavevectors": 6, "frequency_cm-1": 70, "speed_km_per_s": 6.1, "lifetime_ps": 4.5, "percent_of_heat": 1.1}], "heat_capacity_weighted_anharmonic_linewidth_percent_of_frequency": 3.0, "cubic_forces_at_classical_thermal_displacements_percent_of_harmonic": 22, "four_phonon_percent_of_heat_carrying_phonons_scattering": 12, "tunnelling_percent_of_conductivity": 9}, "ground_state": {"method": "r²SCAN+U", "program": "dft", "energy_above_hull_meV_per_atom": 6, "magnetic_order": "ferromagnetic", "kind_of_order_is_decided_in_this_method": false}, "notes_on_the_results": {"notes": ["The conductivity would be 13% higher without four-phonon scattering, and 2% lower in the relaxation-time approximation.", "Our own correction for the longest sound waves, which phono3py's mesh samples poorly, gives 8% of the conductivity.", "The grains' walls are taken to scatter every phonon. The conductivity in grains includes 0.66 W/(m K) of tunnelling, which was calculated again with the walls' scattering added to the modes' widths. The values by axis within one grain include tunnelling.", "Tunnelling isn't calculated again for the mean values without four-phonon scattering and with one isotope of each element, but is held at 0.65 W/(m K).", "By the fitted force constants, the lowest optical mode at Γ is 141 cm⁻¹, with 100% of its kinetic energy on F; and the lowest mode of the waves that double the cell, at q = (0, 1/2, 1), is 113 cm⁻¹, with 54% of its kinetic energy on F, 31% on Cr and 15% on Al. A mode can be low because its atoms are heavy, so these shares needn't show which atom is held most loosely.", "A separate calculation of its harmonic spectrum, by frozen waves, found no imaginary mode at its own wavevectors.", "The remaining notes are on the crystal's structure and ground state.", "The magnetic order is undecided, since the lowest states are too close to rank with confidence.", "The gap depends on the order: in r²SCAN+U and on the same k-points, another state, with opposed spins and no net moment, has a gap that is 0.16 eV wider."]}, "run_times": {"this_property": ["Drawing of randomly displaced supercells: 2 s on 4 vCPUs (AMD EPYC).", "r²SCAN+U single point, 78 runs (spin-polarised): from 7 s (40 atoms, 2×2×2 k-mesh) to 16 s (40 atoms, 16 k-points) on 16 vCPUs (AMD EPYC), summing to 14 min.", "r²SCAN+U single point, 96 runs (spin-polarised): from 9 s (24 atoms, 9 k-points) to 30 s (32 atoms, 12 k-points) on 4 vCPUs (AMD EPYC), summing to 31 min.", "PBEsol+U single point, 2 runs (8 atoms, spin-polarised): 6 s (100 k-points) and 8 s (432 k-points) on 4 vCPUs (AMD EPYC).", "PBEsol+U relaxation (8 atoms, 100 k-points, spin-polarised, 6 steps): 10 s on 4 vCPUs (AMD EPYC).", "PBEsol+U single point with band energies, 3 runs (8 atoms, 432 k-points, spin-polarised): from 10 s (bands at 24 k-points) to 16 s (bands at 146 k-points) on 4 vCPUs (AMD EPYC), summing to 39 s.", "PBEsol+U DFPT permittivity and Born charges with their ground state (8 atoms, 100 k-points, further k-points of its own for the field's response, spin-polarised): 11 s on 16 vCPUs (AMD EPYC).", "phono3py and FourPhonon, phonon Boltzmann transport with three-phonon scattering and randomly sampled four-phonon processes, after a fit of force constants to given forces (8 atoms, 1,089 three-phonon q-points): 2.7 min on 16 vCPUs (AMD EPYC).", "Together these used 6.6 vCPU-hours."]}}